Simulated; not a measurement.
{"formula": "Cr2MnSi", "space_group": "Immm", "property": "plasma frequency and Fermi velocity", "method": {"name": "r²SCAN", "program": "The DFT code and BoltzTraP2 26.3.1", "known_error": "In our tests on 28 metals, its plasma frequencies missed the measured ones by 13% in the median and were mostly too high, most of all in the magnets Fe and FeSn, at 1.7 and 2.6 times the measured."}, "notes": ["BoltzTraP2 interpolated the bands from 936 irreducible k-points. The sums over the Fermi surface are at 300 K, without spin–orbit coupling. The plasma frequency is Drude's, unscreened. All electrons are taken to have one mean free path λ, which isn't calculated. Correlations that make electrons heavier are left out.", "These are the figures of the magnetic order that is given, and can change much with that order.", "The remaining notes are on the crystal's structure and ground state.", "r²SCAN puts the magnetic metals Cr, Fe and Co too low in energy beside many of their compounds, so one that has been made can seem unstable, most of all where that element is among its competing phases.", "r²SCAN can give a metal moments that are too large, or that the real one lacks, and can choose the wrong order."], "structure": {"cell": {"a": 2.905, "b": 3.843, "c": 8.078}, "sites": [["Cr", "4i", 0, 0, 0.2465], ["Mn", "2b", 0, 0.5, 0.5], ["Si", "2d", 0.5, 0, 0.5]], "relaxed_in": "r²SCAN", "starting_structure": "a calculated one from the Alexandria database"}, "values": {"plasma_frequency_eV": 3.06, "rms_fermi_velocity_1e5_m_per_s": 2.56, "resistivity_times_mean_free_path_1e-16_ohm_m2": 14.9, "lowest_plasma_frequency_eV": 1.59, "highest_plasma_frequency_eV": 4.01, "resistivity_times_mean_free_path_along_best_axis_1e-16_ohm_m2": 10.4, "resistivity_times_mean_free_path_along_worst_axis_1e-16_ohm_m2": 39.5}, "ground_state": {"method": "r²SCAN", "program": "dft", "energy_above_hull_meV_per_atom": 121, "magnetic_order": "antiferromagnetic"}, "notes_on_the_results": {"notes": ["The plasma frequency is 4.01 eV along b, 3.07 along a and 1.59 along c, with a root mean square of 3.06. On their own k-mesh, these sums have 0.62 states per eV and atom at the Fermi level.", "The resistivity times λ is 10.4 × 10⁻¹⁶ Ω m² along b, 12.4 along a and 39.5 along c, with a harmonic mean of 14.9."]}, "run_times": {"this_property": ["r²SCAN single point with band energies, 6 runs (8 atoms, 980 k-points, spin-polarised): from 13 s (bands at 150 k-points) to 18 s (bands at 468 k-points) on 16 vCPUs (AMD EPYC), summing to 92 s.", "BoltzTraP2, band interpolation and Boltzmann transport, 3 runs (8 atoms): from 5 s (8 bands, 150 irreducible k-points) to 9 s (10 bands, 936 irreducible k-points) on 4 vCPUs (Intel Xeon), summing to 21 s.", "Together these used 26 vCPU-minutes."]}}